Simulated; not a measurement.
{"subject": "A step of wet etching: the Si–O bond of Si(OH)₃–OPO(OH)₂, attacked in water by OH⁻ with N(CH₃)₄⁺, with 3 further water molecules", "context": "The cluster is a free molecule that stands for one site of phosphosilicate glass, with no lattice to hold it. The etchant is met in concentrated TMAH. Clusters and etchants are crossed systematically, so this needn't be a workable etch, and one step's rate isn't a film's etch rate.", "cluster_smiles": "O=P(O)(O)[O:2][Si:1](O)(O)O", "etchant_smiles": "[OH-:3].C[N+](C)(C)C", "numbered_atoms": "1 is the centre, 2 leaves it, and 3 or an atom like it attacks. Protons on N, O, S and halogens are free to move, so the names are of the starting forms.", "total_charge": 0, "method": {"search": "A learned potential (OrbMol-v2), with a correction for the solvent that we fitted to DFT, searched at random for the complexes, intermediates and saddles, with protons passing directly or by way of the other molecules. It kept only paths on which the named etchant breaks the named bond, though a water may bind the centre too, and which leave the cluster's other bonds whole. So an attack by another of the molecules, on another bond or on a capping group may be faster. Most of that search ran on a quicker network that we taught to copy the potential, which then refined the lowest. All structures are closed shells, so no path by way of radicals, or of the solid's own electrons and holes, was searched.", "structures_and_vibrations": "B3LYP-D4 in PySCF, in a C-PCM continuum of water with SMD's radii (but at least 2 Å for metals), then converged the lowest candidates, followed each saddle downhill to both its ends by relaxations in short steps, and gave the vibrations, by differences of its forces. Its basis is def2-SVP on H to F, and def2-TZVP on heavier atoms without the main groups' f functions, with diffuse functions on N, chalcogens and halogens. Every structure, vibration and energy here is from DFT or beyond. ", "energies": "Final energies are single points by PySCF, in the def2-TZVPD basis with density fitting, in SMD's continuum of water at 25 °C, with SMD18's radii for Br and I and at least 2 Å for each metal. Elements past Kr have def2's scalar-relativistic core potentials, and there is no other relativity, no spin–orbit coupling and no counterpoise correction. The second continuum is C-PCM, with 1.2 times the van der Waals radii (1.32 Å for H, and at least 2.4 Å for metals) and no surface tensions. The values in a vacuum are on the same structures. There most ions with two or more negative charges don't bind their last electrons, which only the basis holds in. CCSD(T) is a composite estimate of its basis limit in a vacuum, with ωB97M-V's solvation energy added: Hartree–Fock in quadruple zeta, MP2's correlation extrapolated from triple and quadruple zeta (both by PySCF), and Psi4's DLPNO-CCSD(T) less its local MP2 in triple zeta, with its normal cut-offs, but for a tight one on pairs and looser ones on triples. The bases are jun-cc-pV(n+d)Z for H, B to F and Al to Cl, cc-pwCVnZ for the d block, and aug-cc-pwCVnZ less its highest diffuse shell for the heavier p block, with core potentials from Cu on. The d block's outer cores and the heavier p block's d shells are correlated, and other cores are frozen. On 14 small reactions of ours, the local approximation was 0.014 eV (0.6% of their mean size) from canonical CCSD(T) on average, and at most 0.04 eV (3%), and bound every complex a little too weakly.", "charges_and_bond_orders": "Charges, Wiberg's bond orders (both in intrinsic atomic orbitals) and frontier levels are ωB97M-V's in SMD. Atoms are numbered by their lines in that point's own structure, and angles are in degrees.", "free_energies": "A free energy adds to each method's energy the zero-point and thermal terms of a rigid rotor and harmonic oscillator, with Grimme's free-rotor entropy for soft modes, at 1 mol/L. Each state is the lowest arrangement that was found for it, with no symmetry number or entropy of conformers, so values are for one bond. Changes of conformer and of hydrogen bonds, the moves of protons away from an intermediate's centre or within the reactants' and products' complexes, and a metal's uptake of water are all taken to be fast.", "barriers_and_rates": "The barrier is the largest rise in free energy along the path, from the separate reactants, their complex, or any intermediate that is reached before that rise's top. B3LYP-D4, with estimated thermal terms, judges which minima off the path are so reached. But where such a minimum seemed deep enough to raise the barrier, and its way in lay within about 30 kJ/mol of that top, ωB97M-V at 25 °C settles it for all methods. Every method's barrier is along the path that is lowest by ωB97M-V, which needn't be its own lowest. Rates are Eyring's, with no tunnelling or recrossing. The continuum is that of pure water at 25 °C at every temperature, which is a rough stand-in for a hot or concentrated bath, and its own entropy is counted in the energy. Bringing molecules together costs a gas's entropy here, so a barrier from the separate reactants probably grows too fast with temperature, by roughly 15 kJ/mol in 100 K, and these rates give no reliable activation energy."}, "known_errors": "These calculations missed their check against measurements, in every method. On 31 measured rates of molecules in water, ωB97M-V's barriers are 13 kJ/mol (17%) off on average, which is over a hundredfold in rate. It orders 49 of 53 clearly different pairs of molecules' rates rightly, but its differences are about as far off as the measured ones are large. Against 19 etch rates of Si, Ge and their compounds, each taken as one site's barrier, it's 27 kJ/mol (30%) off, and orders only 16 of 21 clear pairs rightly, so it doesn't predict selectivities. Its 22 activation energies are 30 kJ/mol (51%) too low on average. No molecule tested an oxidation, fluoride's attack on Si, or any bond of Si or Ge but Si–O, and nothing tested HfO₂, ZrO₂, a low-k film or any III–V compound but AlN. For Si–O bonds, ωB97M-V's barriers are 13 kJ/mol (19%) too high on average for four methylsiloxanes with H₃O⁺ and OH⁻, but 30 (30%) too low against six etch rates of silica. Water's own path also runs in such a bath, so a barrier above water's doesn't mean that this etchant slows the step. In our own tests, three new searches in place of the one, with an earlier and less thorough way of following them up, moved 102 barriers by 4 kJ/mol (6%) on average, 13 of them by over 10, and by at most 26. Converging and vibrating the structures again in a triple-zeta basis on every atom moved 21 smaller cases' barriers by 1.2 kJ/mol (1.4%) on average, and by at most 4. The forces leave out the grid's response. Adding it, on a finer grid, moved 34 structures' free energies by 0.3 kJ/mol on average (0.4% of a typical barrier), and by at most 3.", "separate_reactants": {"about": "The zero of every level is the cluster alone at 1 mol/L, and the etchant together with its waters at 1 mol/L, each in the continuum. That leaves out the coming together of C₄H₁₂N⁺ and OH⁻ from a dilute bath, whose free energy is +6 kJ/mol by ωB97M-V at 1 mol/L, from three waters round each.", "cluster": {"centre": "Si6", "centre's_charge": 1.98, "centre's_neighbours": [{"atoms": "Si6–O5", "group": "O(P), which leaves", "length_ang": 1.662, "bond_order": 0.63, "charge": -0.98, "hydrogen_bonds_accepted": 0}, {"atoms": "Si6–O7", "group": "OH", "length_ang": 1.619, "bond_order": 0.78, "charge": -0.9, "hydrogen_bonds_accepted": 0, "angle_from_the_leaving_atom": 111}, {"atoms": "Si6–O8", "group": "OH", "length_ang": 1.632, "bond_order": 0.75, "charge": -0.9, "hydrogen_bonds_accepted": 1, "angle_from_the_leaving_atom": 101}, {"atoms": "Si6–O9", "group": "OH", "length_ang": 1.617, "bond_order": 0.79, "charge": -0.9, "hydrogen_bonds_accepted": 0, "angle_from_the_leaving_atom": 110}], "highest_filled_eV": -11.441, "lowest_empty_eV": 0.511}, "etchant_with_its_waters": {"molecules": "C₄H₁₂N⁺ + OH⁻ + 3 H₂O", "highest_filled_eV": -9.823}}, "mechanism": "associative: the centre takes a new group, and the bond breaks afterwards", "lowest_path_found": [{"point": "the reactants' complex", "molecules": "SiH₄PO₇⁻ + C₄H₁₂N⁺ + 4 H₂O", "free_energy_at_25_C_kJ_per_mol": {"ωB97M-V": -103.3, "PBE0-D3(BJ)": -105.8, "r²SCAN-D4": -105.3, "LC-ωPBE-D3(BJ)": -99.3, "ωB97M-V in C-PCM": -109.8}, "energy_without_thermal_terms_by_ωB97M-V_kJ_per_mol": -184.7, "centre": "Si6", "centre's_charge": 1.93, "centre's_neighbours": [{"atoms": "Si6–O5", "group": "O(P), which leaves", "length_ang": 1.651, "bond_order": 0.67, "charge": -0.99, "hydrogen_bonds_accepted": 0}, {"atoms": "Si6–O7", "group": "OH", "length_ang": 1.634, "bond_order": 0.76, "charge": -0.93, "hydrogen_bonds_accepted": 0, "angle_from_the_leaving_atom": 109}, {"atoms": "Si6–O8", "group": "OH", "length_ang": 1.614, "bond_order": 0.8, "charge": -0.94, "hydrogen_bonds_accepted": 0, "angle_from_the_leaving_atom": 109}, {"atoms": "Si6–O9", "group": "OH", "length_ang": 1.635, "bond_order": 0.76, "charge": -0.93, "hydrogen_bonds_accepted": 0, "angle_from_the_leaving_atom": 110}]}, {"point": "saddle 1", "what": "Between the two ends of its descents, Si6–O17 forms and H19 moves from O17 to O3.", "unstable_mode_per_cm": "680i", "that_mode_mostly_changes": ["O17–H19", "O3–H19"], "free_energy_at_25_C_kJ_per_mol": {"ωB97M-V": -52.4, "PBE0-D3(BJ)": -55.0, "r²SCAN-D4": -58.8, "LC-ωPBE-D3(BJ)": -54.5, "ωB97M-V in C-PCM": -54.2}, "energy_without_thermal_terms_by_ωB97M-V_kJ_per_mol": -127.9, "centre": "Si6", "centre's_charge": 1.87, "centre's_neighbours": [{"atoms": "Si6–O5", "group": "O(P), which leaves", "length_ang": 1.706, "bond_order": 0.6, "charge": -0.99, "hydrogen_bonds_accepted": 0}, {"atoms": "Si6–O7", "group": "OH", "length_ang": 1.673, "bond_order": 0.72, "charge": -0.91, "hydrogen_bonds_accepted": 0, "angle_from_the_leaving_atom": 116}, {"atoms": "Si6–O8", "group": "OH", "length_ang": 1.679, "bond_order": 0.69, "charge": -0.89, "hydrogen_bonds_accepted": 1, "angle_from_the_leaving_atom": 116}, {"atoms": "Si6–O9", "group": "OH", "length_ang": 1.737, "bond_order": 0.59, "charge": -0.89, "hydrogen_bonds_accepted": 1, "angle_from_the_leaving_atom": 93}, {"atoms": "Si6–O17", "group": "OH", "length_ang": 1.865, "bond_order": 0.46, "charge": -0.81, "hydrogen_bonds_accepted": 1, "angle_from_the_leaving_atom": 90}], "other_changing_bonds": [{"atoms": "O3–H19", "length_ang": 1.168, "bond_order": 0.46}, {"atoms": "O17–H19", "length_ang": 1.25, "bond_order": 0.38}], "other_imaginary_modes_counted_as_real_per_cm": ["2i"]}, {"point": "intermediate 1", "what": "an adduct", "molecules": "SiH₆PO₈⁻ + C₄H₁₂N⁺ + 3 H₂O", "free_energy_at_25_C_kJ_per_mol": {"ωB97M-V": -63.5, "PBE0-D3(BJ)": -60.7, "r²SCAN-D4": -61.8, "LC-ωPBE-D3(BJ)": -60.9, "ωB97M-V in C-PCM": -73.9}, "energy_without_thermal_terms_by_ωB97M-V_kJ_per_mol": -148.2, "centre": "Si6", "centre's_charge": 1.87, "centre's_neighbours": [{"atoms": "Si6–O5", "group": "O(P), which leaves", "length_ang": 1.825, "bond_order": 0.46, "charge": -0.98, "hydrogen_bonds_accepted": 0}, {"atoms": "Si6–O7", "group": "OH", "length_ang": 1.691, "bond_order": 0.66, "charge": -0.87, "hydrogen_bonds_accepted": 1, "angle_from_the_leaving_atom": 88}, {"atoms": "Si6–O8", "group": "OH", "length_ang": 1.678, "bond_order": 0.68, "charge": -0.88, "hydrogen_bonds_accepted": 1, "angle_from_the_leaving_atom": 86}, {"atoms": "Si6–O9", "group": "OH", "length_ang": 1.745, "bond_order": 0.61, "charge": -0.96, "hydrogen_bonds_accepted": 0, "angle_from_the_leaving_atom": 176}, {"atoms": "Si6–O10", "group": "OH", "length_ang": 1.696, "bond_order": 0.66, "charge": -0.87, "hydrogen_bonds_accepted": 1, "angle_from_the_leaving_atom": 87}]}, {"point": "saddle 2", "what": "Between the two ends of its descents, Si6–O5 breaks.", "unstable_mode_per_cm": "166i", "that_mode_mostly_changes": ["O5–Si6"], "free_energy_at_25_C_kJ_per_mol": {"ωB97M-V": -55.1, "PBE0-D3(BJ)": -50.0, "r²SCAN-D4": -53.2, "LC-ωPBE-D3(BJ)": -47.7, "ωB97M-V in C-PCM": -59.5}, "energy_without_thermal_terms_by_ωB97M-V_kJ_per_mol": -143.1, "centre": "Si6", "centre's_charge": 1.88, "centre's_neighbours": [{"atoms": "Si6–O5", "group": "O(P), which leaves", "length_ang": 2.222, "bond_order": 0.25, "charge": -1.05, "hydrogen_bonds_accepted": 0}, {"atoms": "Si6–O7", "group": "OH", "length_ang": 1.651, "bond_order": 0.74, "charge": -0.92, "hydrogen_bonds_accepted": 0, "angle_from_the_leaving_atom": 80}, {"atoms": "Si6–O8", "group": "OH", "length_ang": 1.662, "bond_order": 0.7, "charge": -0.9, "hydrogen_bonds_accepted": 1, "angle_from_the_leaving_atom": 83}, {"atoms": "Si6–O9", "group": "OH", "length_ang": 1.655, "bond_order": 0.71, "charge": -0.9, "hydrogen_bonds_accepted": 1, "angle_from_the_leaving_atom": 83}, {"atoms": "Si6–O16", "group": "OH", "length_ang": 1.703, "bond_order": 0.63, "charge": -0.89, "hydrogen_bonds_accepted": 1, "angle_from_the_leaving_atom": 176}]}, {"point": "the products' complex", "molecules": "H₂PO₄⁻ + SiH₄O₄ + C₄H₁₂N⁺ + 3 H₂O", "free_energy_at_25_C_kJ_per_mol": {"ωB97M-V": -98.2, "PBE0-D3(BJ)": -103.8, "r²SCAN-D4": -104.6, "LC-ωPBE-D3(BJ)": -96.2, "ωB97M-V in C-PCM": -103.2}, "energy_without_thermal_terms_by_ωB97M-V_kJ_per_mol": -178.9, "centre": "Si6", "centre's_charge": 1.93, "centre's_neighbours": [{"atoms": "Si6–O5", "group": "O(P), which leaves", "length_ang": 3.687, "bond_order": 0, "charge": -1.06, "hydrogen_bonds_accepted": 1}, {"atoms": "Si6–O7", "group": "OH", "length_ang": 1.64, "bond_order": 0.74, "charge": -0.92, "hydrogen_bonds_accepted": 0}, {"atoms": "Si6–O8", "group": "OH", "length_ang": 1.645, "bond_order": 0.72, "charge": -0.92, "hydrogen_bonds_accepted": 1}, {"atoms": "Si6–O9", "group": "OH", "length_ang": 1.631, "bond_order": 0.77, "charge": -0.95, "hydrogen_bonds_accepted": 0}, {"atoms": "Si6–O10", "group": "OH", "length_ang": 1.627, "bond_order": 0.77, "charge": -0.95, "hydrogen_bonds_accepted": 0}]}], "barrier": {"at_25_C_kJ_per_mol": {"ωB97M-V": 50.9, "PBE0-D3(BJ)": 55.8, "r²SCAN-D4": 52.1, "LC-ωPBE-D3(BJ)": 51.6, "ωB97M-V in C-PCM": 55.5}, "range_over_the_methods_kJ_per_mol": 4.9, "that_range_as_percent_of_ωB97M-V's_barrier": 10, "by_ωB97M-V_it_runs": "from the reactants' complex to saddle 1", "its_parts_by_ωB97M-V_kJ_per_mol": {"energy_in_a_vacuum": 72.8, "the_continuum": -16.0, "zero_point_energy": -7.2, "thermal_enthalpy": -2.4, "minus_T_times_entropy": 3.7}, "the_same_rise_by_the_structures'_B3LYP-D4_kJ_per_mol": 74.5}, "rates": [{"celsius": 25, "barrier_by_ωB97M-V_kJ_per_mol": 50.9, "log10_of_the_rate_per_second_with_1_mol_per_L_of_etchant_with_its_parts_together": {"ωB97M-V": 3.9, "PBE0-D3(BJ)": 3.0, "r²SCAN-D4": 3.7, "LC-ωPBE-D3(BJ)": 3.8, "ωB97M-V in C-PCM": 3.1}}, {"celsius": 80, "barrier_by_ωB97M-V_kJ_per_mol": 51.6, "log10_of_the_rate_per_second_with_1_mol_per_L_of_etchant_with_its_parts_together": {"ωB97M-V": 5.2, "PBE0-D3(BJ)": 4.5, "r²SCAN-D4": 5.0, "LC-ωPBE-D3(BJ)": 5.1, "ωB97M-V in C-PCM": 4.5}}], "another_path": {"mechanism": "associative: the centre takes a new group, and the bond breaks afterwards", "points": ["the reactants' complex", {"point": "saddle 3", "what": "Between the two ends of its descents, Si6–O10 forms.", "unstable_mode_per_cm": "115i", "that_mode_mostly_changes": ["Si6–O10"], "free_energy_at_25_C_kJ_per_mol": {"ωB97M-V": -54.4, "PBE0-D3(BJ)": -49.7, "r²SCAN-D4": -53.3, "LC-ωPBE-D3(BJ)": -49.2, "ωB97M-V in C-PCM": -58.1}, "energy_without_thermal_terms_by_ωB97M-V_kJ_per_mol": -143.2, "centre": "Si6", "centre's_charge": 1.9, "centre's_neighbours": [{"atoms": "Si6–O5", "group": "O(P), which leaves", "length_ang": 1.647, "bond_order": 0.66, "charge": -0.99, "hydrogen_bonds_accepted": 0}, {"atoms": "Si6–O7", "group": "OH", "length_ang": 1.652, "bond_order": 0.73, "charge": -0.91, "hydrogen_bonds_accepted": 0, "angle_from_the_leaving_atom": 113}, {"atoms": "Si6–O8", "group": "OH", "length_ang": 1.699, "bond_order": 0.64, "charge": -0.89, "hydrogen_bonds_accepted": 1, "angle_from_the_leaving_atom": 95}, {"atoms": "Si6–O9", "group": "OH", "length_ang": 1.647, "bond_order": 0.75, "charge": -0.9, "hydrogen_bonds_accepted": 0, "angle_from_the_leaving_atom": 122}, {"atoms": "Si6–O10", "group": "OH₂", "length_ang": 2.216, "bond_order": 0.25, "charge": -0.75, "hydrogen_bonds_accepted": 0, "angle_from_the_leaving_atom": 84}]}, {"point": "intermediate 2", "what": "an adduct", "molecules": "SiH₆PO₈⁻ + C₄H₁₂N⁺ + 3 H₂O", "free_energy_at_25_C_kJ_per_mol": {"ωB97M-V": -56.7, "PBE0-D3(BJ)": -53.6, "r²SCAN-D4": -57.6, "LC-ωPBE-D3(BJ)": -53.3, "ωB97M-V in C-PCM": -61.4}, "energy_without_thermal_terms_by_ωB97M-V_kJ_per_mol": -144.4, "centre": "Si6", "centre's_charge": 1.88, "centre's_neighbours": [{"atoms": "Si6–O5", "group": "O(P), which leaves", "length_ang": 1.662, "bond_order": 0.64, "charge": -0.99, "hydrogen_bonds_accepted": 0}, {"atoms": "Si6–O7", "group": "OH", "length_ang": 1.662, "bond_order": 0.72, "charge": -0.92, "hydrogen_bonds_accepted": 0, "angle_from_the_leaving_atom": 114}, {"atoms": "Si6–O8", "group": "OH", "length_ang": 1.723, "bond_order": 0.61, "charge": -0.9, "hydrogen_bonds_accepted": 1, "angle_from_the_leaving_atom": 92}, {"atoms": "Si6–O9", "group": "OH", "length_ang": 1.659, "bond_order": 0.74, "charge": -0.91, "hydrogen_bonds_accepted": 0, "angle_from_the_leaving_atom": 123}, {"atoms": "Si6–O10", "group": "OH₂", "length_ang": 2.018, "bond_order": 0.34, "charge": -0.73, "hydrogen_bonds_accepted": 0, "angle_from_the_leaving_atom": 87}]}, {"point": "saddle 4", "what": "Between the two ends of its descents, H20 moves from O8 to O4.", "unstable_mode_per_cm": "500i", "that_mode_mostly_changes": ["O4–H20", "O8–H20"], "free_energy_at_25_C_kJ_per_mol": {"ωB97M-V": -50.0, "PBE0-D3(BJ)": -52.0, "r²SCAN-D4": -56.3, "LC-ωPBE-D3(BJ)": -50.3, "ωB97M-V in C-PCM": -56.7}, "energy_without_thermal_terms_by_ωB97M-V_kJ_per_mol": -127.6, "centre": "Si6", "centre's_charge": 1.87, "centre's_neighbours": [{"atoms": "Si6–O5", "group": "O(P), which leaves", "length_ang": 1.853, "bond_order": 0.47, "charge": -1.0, "hydrogen_bonds_accepted": 0}, {"atoms": "Si6–O7", "group": "OH", "length_ang": 1.673, "bond_order": 0.71, "charge": -0.92, "hydrogen_bonds_accepted": 0, "angle_from_the_leaving_atom": 88}, {"atoms": "Si6–O8", "group": "OH₂", "length_ang": 1.735, "bond_order": 0.56, "charge": -0.77, "hydrogen_bonds_accepted": 0, "angle_from_the_leaving_atom": 87}, {"atoms": "Si6–O9", "group": "OH", "length_ang": 1.735, "bond_order": 0.58, "charge": -0.9, "hydrogen_bonds_accepted": 1, "angle_from_the_leaving_atom": 179}, {"atoms": "Si6–O10", "group": "OH", "length_ang": 1.656, "bond_order": 0.74, "charge": -0.93, "hydrogen_bonds_accepted": 0, "angle_from_the_leaving_atom": 91}], "other_changing_bonds": [{"atoms": "O4–H20", "length_ang": 1.278, "bond_order": 0.35}, {"atoms": "O8–H20", "length_ang": 1.144, "bond_order": 0.47}]}, "intermediate 1", "saddle 2", "the products' complex"], "barrier_at_25_C_kJ_per_mol": {"ωB97M-V": 53.3, "PBE0-D3(BJ)": 56.1, "r²SCAN-D4": 52.1, "LC-ωPBE-D3(BJ)": 51.6, "ωB97M-V in C-PCM": 53.0}}, "net_reaction": {"about": "That bond's reaction with the neutral reagent, between separate molecules in the continuum with no explicit water, each at 1 mol/L but for water, which is pure. Against eight measured equilibria, ωB97M-V's net reactions are 28 kJ/mol (109%) too favourable for the four in which HF replaces a borate's OH, and 6 (47%) off on average for the rest.", "smiles": "O + O=P(O)(O)O[Si](O)(O)O >> O=P(O)(O)O + O[Si](O)(O)O", "free_energy_at_25_C_kJ_per_mol": {"ωB97M-V": -7.4, "PBE0-D3(BJ)": -7.0, "r²SCAN-D4": -8.4, "LC-ωPBE-D3(BJ)": -5.6, "CCSD(T)": -5.8, "ωB97M-V in C-PCM": -5.6}, "energy_without_thermal_terms_by_ωB97M-V_kJ_per_mol": 11.2}, "starts_in_the_search": 9904, "series": ["Si(OH)₃ bound to a glass's dopant through O, in which what changes is the group that leaves", "Si(OH)₃–OPO(OH)₂ with each etchant"], "structures_ang": {"the separate cluster": ["O -0.582 2.115 -0.240", "P 0.172 1.199 -1.285", "O 1.062 1.993 -2.139", "O -0.923 0.339 -2.044", "O 0.894 0.078 -0.455", "Si 0.481 -0.945 0.788", "O 0.092 -2.417 0.239", "O -0.746 -0.121 1.479", "O 1.769 -1.212 1.728", "H -0.997 1.615 0.496", "H -1.496 0.835 -2.657", "H -0.673 -2.530 -0.346", "H -1.244 -0.471 2.234", "H 2.190 -0.479 2.203"], "the reactants' complex": ["O 0.823 0.996 2.708", "P 0.849 1.822 1.460", "O -0.669 2.206 1.120", "O 1.714 3.052 1.441", "O 1.284 0.859 0.256", "Si 1.574 0.765 -1.367", "O 0.199 1.102 -2.183", "O 2.019 -0.745 -1.721", "O 2.780 1.791 -1.772", "O 1.934 4.263 -0.916", "C -1.212 -2.585 -1.114", "N -1.944 -1.899 0.000", "C -3.078 -2.764 0.459", "C -1.001 -1.659 1.141", "C -2.479 -0.586 -0.487", "O -0.673 3.543 -1.247", "O 2.386 -2.488 0.229", "O 1.969 -1.442 2.703", "H -0.770 2.768 0.306", "H 2.406 5.108 -0.925", "H -0.225 1.972 -1.995", "H 2.175 -1.399 -0.978", "H 2.613 2.747 -1.589", "H 1.913 3.948 0.032", "H -0.832 -3.543 -0.742", "H -1.912 -2.747 -1.943", "H -0.382 -1.945 -1.432", "H -2.668 -3.716 0.814", "H -3.754 -2.930 -0.388", "H -3.603 -2.247 1.271", "H -0.184 -1.025 0.787", "H -1.549 -1.157 1.946", "H -0.615 -2.625 1.483", "H -1.640 0.024 -0.836", "H -2.994 -0.091 0.344", "H -3.178 -0.781 -1.310", "H -1.355 4.148 -1.576", "H 0.178 4.044 -1.232", "H 2.252 -2.085 1.127", "H 3.295 -2.825 0.235", "H 1.558 -0.536 2.697", "H 2.796 -1.338 3.196"], "saddle 1": ["O -1.624 1.648 1.924", "P -1.053 2.203 0.665", "O -1.862 3.362 0.026", "O 0.420 2.699 0.939", "O -0.945 1.101 -0.455", "Si -1.144 0.999 -2.146", "O -2.388 0.018 -2.685", "O -0.195 2.048 -3.051", "O 0.091 -0.213 -2.296", "O 1.835 2.909 -1.236", "C 1.481 -0.573 1.618", "N 0.918 -1.963 1.610", "C 1.553 -2.752 0.505", "C -0.564 -1.900 1.395", "C 1.204 -2.626 2.924", "O -3.657 -0.151 1.311", "O -2.421 2.356 -2.077", "O 2.677 0.332 -1.651", "H -2.231 2.992 -1.018", "H 0.990 2.827 0.104", "H -2.112 -0.875 -2.937", "H -0.663 2.852 -3.317", "H -0.075 -1.009 -1.772", "H 2.302 2.039 -1.305", "H 1.006 -0.011 2.431", "H 2.563 -0.638 1.776", "H 1.261 -0.104 0.655", "H 1.128 -3.763 0.511", "H 2.634 -2.789 0.680", "H 1.340 -2.252 -0.447", "H -1.008 -1.321 2.212", "H -0.959 -2.922 1.389", "H -0.757 -1.405 0.438", "H 0.736 -2.036 3.720", "H 2.291 -2.665 3.064", "H 0.784 -3.639 2.901", "H 1.155 2.822 -1.939", "H -3.390 -0.472 0.437", "H -3.332 2.023 -2.074", "H -2.943 0.480 1.561", "H 3.205 0.257 -2.460", "H 1.748 0.108 -1.927"], "intermediate 1": ["O 1.613 1.011 2.670", "P 1.230 1.747 1.432", "O -0.208 2.355 1.653", "O 2.189 2.987 1.159", "O 1.238 0.902 0.150", "Si 1.766 0.956 -1.596", "O 0.242 1.589 -1.964", "O 1.985 -0.702 -1.459", "O 2.297 0.902 -3.257", "O 2.963 2.057 -1.115", "C -1.405 -2.041 -0.976", "N -2.080 -1.379 0.187", "C -3.347 -2.108 0.513", "C -1.164 -1.408 1.374", "C -2.395 0.044 -0.165", "O -1.189 3.346 -0.537", "O 2.177 -2.694 0.464", "O 1.804 -1.654 3.031", "H -0.611 2.801 0.834", "H 2.661 2.845 0.284", "H 0.090 1.681 -2.916", "H 2.282 -1.102 -2.289", "H 2.309 1.749 -3.725", "H 3.548 2.372 -1.818", "H -0.475 -1.503 -1.192", "H -1.188 -3.081 -0.706", "H -2.081 -2.002 -1.839", "H -3.096 -3.143 0.774", "H -4.000 -2.082 -0.367", "H -3.828 -1.606 1.361", "H -0.244 -0.880 1.111", "H -1.665 -0.910 2.213", "H -0.947 -2.453 1.621", "H -1.462 0.551 -0.427", "H -2.862 0.522 0.703", "H -3.082 0.045 -1.019", "H -0.669 2.745 -1.135", "H -0.868 4.241 -0.724", "H 2.090 -1.933 -0.151", "H 2.052 -2.316 1.363", "H 2.591 -1.779 3.582", "H 1.738 -0.673 2.900"], "saddle 2": ["O 3.651 -0.052 -3.159", "P 2.298 -0.159 -2.551", "O 1.821 1.297 -2.070", "O 2.399 -1.046 -1.217", "O 1.151 -0.736 -3.367", "Si -0.913 -0.918 -2.564", "O -1.134 -1.518 -4.086", "O -0.761 0.728 -2.395", "O -0.151 -1.809 -1.396", "O -2.530 1.988 -0.758", "C 0.905 1.464 3.352", "N 1.227 0.721 2.091", "C 0.105 0.890 1.112", "C 2.494 1.264 1.501", "C 1.405 -0.735 2.401", "O -2.511 -1.160 -2.029", "O -3.259 -0.422 0.433", "O -1.414 -2.452 0.909", "H 0.824 1.313 -2.094", "H 1.499 -1.438 -1.047", "H -0.333 -1.477 -4.630", "H -1.438 1.174 -1.819", "H -0.675 -2.075 -0.594", "H -2.840 1.257 -0.176", "H 0.780 2.526 3.108", "H -0.023 1.056 3.770", "H 1.734 1.329 4.058", "H 0.349 0.338 0.200", "H -0.006 1.958 0.890", "H -0.813 0.495 1.560", "H 3.300 1.141 2.235", "H 2.716 0.704 0.587", "H 2.344 2.326 1.273", "H 2.234 -0.840 3.111", "H 0.474 -1.113 2.838", "H 1.630 -1.263 1.468", "H -3.094 -0.730 -0.498", "H -3.201 -0.949 -2.675", "H -2.042 2.588 -0.175", "H -4.200 -0.579 0.602", "H -2.132 -1.779 0.932", "H -1.873 -3.305 0.869"], "the products' complex": ["O -1.808 0.781 0.976", "P -1.768 -0.722 1.082", "O -3.233 -1.328 0.927", "O -1.442 -1.015 2.629", "O -0.809 -1.458 0.190", "Si -1.059 0.177 -3.105", "O -0.892 -0.182 -4.697", "O -2.657 0.205 -2.714", "O -0.381 1.633 -2.826", "O -0.307 -1.055 -2.353", "C 1.978 0.882 2.230", "N 2.766 -0.128 1.453", "C 2.409 -0.035 -0.001", "C 2.445 -1.504 1.958", "C 4.230 0.139 1.627", "O -3.787 -1.990 -1.554", "O -0.168 2.473 -0.308", "O -3.466 1.899 -0.836", "H -3.472 -1.596 -0.017", "H -1.328 -1.958 2.835", "H -1.255 0.438 -5.346", "H -2.985 0.887 -2.059", "H -0.282 1.954 -1.885", "H -0.506 -1.199 -1.383", "H 2.250 0.796 3.288", "H 2.225 1.882 1.851", "H 0.912 0.675 2.089", "H 3.005 -0.773 -0.552", "H 2.638 0.978 -0.350", "H 1.341 -0.248 -0.110", "H 3.022 -2.231 1.375", "H 1.371 -1.677 1.831", "H 2.721 -1.557 3.018", "H 4.791 -0.610 1.056", "H 4.447 1.147 1.252", "H 4.473 0.068 2.694", "H -4.735 -1.991 -1.752", "H -3.413 -1.227 -2.061", "H 0.741 2.408 0.020", "H -0.689 1.814 0.221", "H -2.931 1.505 -0.099", "H -4.391 1.742 -0.596"], "saddle 3": ["O 2.998 -1.579 -0.866", "P 1.624 -1.509 -0.254", "O 0.635 -2.570 -0.648", "O 1.721 -1.517 1.338", "O 0.981 -0.085 -0.563", "Si 1.223 1.362 -1.310", "O -0.176 2.076 -1.823", "O 1.532 2.228 0.119", "O 2.644 1.718 -2.063", "O 0.849 0.214 -3.168", "C -2.434 0.297 0.298", "N -2.207 0.035 1.757", "C -3.403 0.483 2.539", "C -0.995 0.791 2.215", "C -1.990 -1.433 1.969", "O 2.987 -1.430 -3.542", "O -1.060 -1.630 -2.540", "O 2.598 0.827 2.195", "H -0.484 -2.052 -1.848", "H 2.111 -0.669 1.712", "H -0.537 2.711 -1.186", "H 1.886 3.122 0.007", "H 2.755 1.449 -2.985", "H 0.086 -0.404 -3.018", "H -2.583 1.373 0.157", "H -1.551 -0.039 -0.255", "H -3.323 -0.259 -0.021", "H -4.278 -0.077 2.189", "H -3.220 0.281 3.601", "H -3.545 1.558 2.373", "H -1.170 1.860 2.048", "H -0.136 0.451 1.633", "H -0.843 0.589 3.282", "H -2.888 -1.968 1.640", "H -1.121 -1.745 1.379", "H -1.810 -1.607 3.037", "H 1.606 -0.387 -3.393", "H 3.776 -0.954 -3.840", "H -1.164 -2.303 -3.229", "H 3.089 -1.520 -2.555", "H 3.562 0.917 2.160", "H 2.256 1.396 1.457"], "intermediate 2": ["O 3.023 -1.630 -0.832", "P 1.665 -1.523 -0.185", "O 0.655 -2.581 -0.537", "O 1.804 -1.504 1.405", "O 1.039 -0.098 -0.497", "Si 1.241 1.301 -1.372", "O -0.183 2.041 -1.801", "O 1.577 2.222 0.045", "O 2.676 1.694 -2.106", "O 0.862 0.201 -3.021", "C -2.554 0.434 0.295", "N -2.234 0.046 1.708", "C -3.389 0.392 2.597", "C -1.010 0.784 2.161", "C -1.979 -1.431 1.770", "O 2.897 -1.462 -3.498", "O -1.017 -1.607 -2.425", "O 2.591 0.901 2.170", "H -0.455 -2.048 -1.732", "H 2.165 -0.631 1.751", "H -0.481 2.686 -1.143", "H 1.949 3.101 -0.113", "H 2.815 1.418 -3.022", "H 0.089 -0.418 -2.876", "H -2.733 1.515 0.264", "H -1.701 0.171 -0.338", "H -3.449 -0.113 -0.021", "H -4.273 -0.153 2.247", "H -3.138 0.096 3.623", "H -3.559 1.474 2.542", "H -1.214 1.860 2.107", "H -0.182 0.520 1.498", "H -0.787 0.487 3.193", "H -2.887 -1.953 1.448", "H -1.144 -1.670 1.103", "H -1.731 -1.697 2.804", "H 1.615 -0.403 -3.288", "H 3.692 -1.031 -3.846", "H -1.128 -2.268 -3.124", "H 3.059 -1.577 -2.521", "H 3.553 1.019 2.171", "H 2.261 1.434 1.396"], "saddle 4": ["O -0.078 1.799 2.869", "P -1.390 1.473 2.226", "O -2.496 2.263 3.091", "O -1.546 1.884 0.751", "O -1.758 -0.032 2.314", "Si -1.958 -1.462 1.154", "O -3.352 -1.863 1.988", "O -2.116 -0.285 -0.111", "O -2.169 -2.783 0.049", "O -0.442 -2.015 1.526", "C 3.270 0.910 -1.912", "N 2.044 1.091 -1.069", "C 1.479 -0.249 -0.707", "C 2.401 1.834 0.183", "C 1.019 1.871 -1.838", "O -1.591 -0.766 -2.618", "O -0.459 -3.148 -1.979", "O 1.369 -0.495 2.999", "H 0.901 0.378 3.012", "H -1.858 0.797 0.158", "H -3.562 -1.240 2.699", "H -1.951 -0.513 -1.083", "H -3.070 -2.881 -0.287", "H -3.401 2.168 2.749", "H 2.989 0.371 -2.824", "H 4.004 0.333 -1.337", "H 3.671 1.900 -2.160", "H 0.584 -0.092 -0.100", "H 2.232 -0.803 -0.135", "H 1.225 -0.783 -1.629", "H 1.497 1.942 0.793", "H 3.157 1.255 0.725", "H 2.797 2.817 -0.097", "H 1.447 2.846 -2.097", "H 0.766 1.310 -2.746", "H 0.134 1.995 -1.206", "H -1.156 -1.656 -2.568", "H -2.390 -0.900 -3.150", "H -0.714 -3.945 -2.467", "H -1.071 -3.110 -1.193", "H 0.123 -1.451 2.100", "H 1.417 -0.768 3.928"]}, "run_times": ["search by a learned potential (OrbMol-v2) plus a model of solvation (42 atoms): 871 s on 32 vCPUs (AMD EPYC).", "convergence of saddles, with the descents to their ends, by B3LYP-D4 in C-PCM water, in PySCF, 5 runs (42 atoms): 1,991 to 3,135 s each on 16 vCPUs (AMD EPYC, Intel Xeon).", "relaxation of the lowest candidates by B3LYP-D4 in C-PCM water, in PySCF, 5 runs (42 atoms): 147 to 1,793 s each on 16 vCPUs (AMD EPYC, Intel Xeon).", "vibrations by B3LYP-D4 in C-PCM water, in PySCF, 16 runs (42 atoms): 1,378 to 3,004 s each on 32 vCPUs (AMD EPYC, Intel Xeon).", "def2-TZVPD single points in PySCF, in four functionals in SMD water, and in ωB97M-V also in C-PCM and a vacuum, 9 runs (42 atoms): 1,214 to 1,867 s each on 16 vCPUs (AMD EPYC, Intel Xeon).", "search by a learned potential (OrbMol-v2) plus a model of solvation, 2 runs (14 to 28 atoms): 189 to 2,044 s each on 16 vCPUs (AMD EPYC).", "relaxation of the lowest candidates by B3LYP-D4 in C-PCM water, in PySCF, 2 runs (14 to 28 atoms): 173 to 419 s each on 8 vCPUs (AMD EPYC, Intel Xeon).", "vibrations by B3LYP-D4 in C-PCM water, in PySCF, 2 runs (14 to 28 atoms): 196 to 659 s each on 16 vCPUs (AMD EPYC).", "search by a learned potential (OrbMol-v2) plus a model of solvation, 3 runs (3 to 9 atoms): 10 to 208 s each on 4 vCPUs (AMD EPYC).", "relaxation of the lowest candidates by B3LYP-D4 in C-PCM water, in PySCF, 3 runs (3 to 9 atoms): 17 to 66 s each on 4 vCPUs (AMD EPYC).", "vibrations by B3LYP-D4 in C-PCM water, in PySCF, 3 runs (3 to 9 atoms): 7 to 79 s each on 4 vCPUs (AMD EPYC).", "def2-TZVPD single points in PySCF, in four functionals in SMD water, and in ωB97M-V also in C-PCM and a vacuum, 5 runs (3 to 28 atoms): 18 to 758 s each on 4 vCPUs (AMD EPYC, Intel Xeon)."]}